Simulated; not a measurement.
{"formula": "Rb3Ac3PaSe8", "space_group": "R-3m", "property": "effective masses", "method": {"name": "r²SCAN+rVV10 without spin–orbit coupling or phonons, as the bare bands' conductivity masses, averaged over each edge's carriers at 300 K", "program": "The DFT code and BoltzTraP2 26.3.1"}, "notes": ["A carrier's mass is the harmonic mean over directions.", "The distance to the next band is the least at one k-point, among the states within 0.1 eV of the edge.", "A density-of-states mass is that of one band with both spins which would hold as many carriers.", "The moments are held in their order, which a real crystal may have lost at 300 K. Another order, even of nearly the same energy, can halve or double a heavy mass.", "Values are capped at 50 mₑ. A heavier mass is only rough, and the interpolation's noise can make it far too light.", "In reality an actinide's 5f bands are much changed by spin–orbit coupling and by correlation, which are left out, so the figures for any edge that is made of them are only a rough guide.", "The remaining notes are on the crystal's structure and ground state.", "Few compounds of Pa have been made, so a missing competing phase is likelier than usual.", "A partly filled 5f shell has several states in r²SCAN, and a calculation can end in one that is up to 0.1 eV per atom above the lowest, with another gap and another ranking of the magnetic orders.", "r²SCAN puts the filled 5f levels of protactinium too high and the empty ones too low, so the real gap may be much wider than r²SCAN's.", "With spin–orbit coupling a gap in r²SCAN+rVV10 is usually too narrow, so it needn't be nearer the real one than the gap without.", "r²SCAN+rVV10 can choose the wrong magnetic order, or give one to a crystal that really has none."], "caution": "Some of these results are doubtful; see the notes after them.", "values": {"electron_mass_mₑ": 6.6, "electron_masses_by_direction_mₑ": {"in the ab plane": 4.9, "along c": 22}, "electron_density_of_states_mass_mₑ": 5.6, "effective_density_of_conduction_states_at_300_K_per_cm3": 3.4e+20, "conduction_bottom_at": "Γ", "distance_to_the_next_conduction_band_of_its_spin_eV": 0.0, "distance_to_the_conduction_bottom_of_the_other_spin_eV": 0.08, "hole_mass_mₑ": "over 50", "hole_masses_by_direction_mₑ": {"in the ab plane": "over 50", "along c": "over 50"}, "hole_density_of_states_mass_mₑ": 13, "effective_density_of_valence_states_at_300_K_per_cm3": 1.1e+21, "valence_top_at": "Γ", "distance_to_the_next_valence_band_of_its_spin_eV": 1.83, "distance_to_the_valence_top_of_the_other_spin_eV": 1.87}, "structure": {"cell": {"a": 9.003, "c": 23.927}, "sites": [["Rb", "9d", 0.5, 0, 0.5], ["Ac", "9e", 0.5, 0, 0], ["Pa", "3a", 0, 0, 0], ["Se", "6c", 0, 0, 0.2628], ["Se", "18h", 0.1556, 0.8444, 0.0662]], "relaxed_in": "r²SCAN+rVV10", "starting_structure": "a calculated one from the Alexandria database"}, "ground_state": {"method": "r²SCAN+rVV10", "program": "dft", "energy_above_hull_meV_per_atom": 37, "magnetic_order": "ferromagnetic", "kind_of_order_is_decided_in_this_method": false}, "notes_on_the_results": {"notes": ["Holes, whose edge lies at Γ: 400 mₑ in the ab plane and 1200 along c, with a harmonic mean of 510. Their density-of-states mass, that of one band with both spins which would hold as many carriers as all their valleys do, is 12.6 mₑ. At the edge's own wavevector, the next band of its spin lies 1.94 eV lower. Among the states within 0.1 eV of the edge, that vertical distance falls to about 1.83 eV. The other spin's edge lies about 1.87 eV lower.", "The gap of these bands, 0.89 eV, is well under HSE06's, 2.22, so their edges may be other states than the real ones, or have other shapes.", "The remaining notes are on the crystal's structure and ground state.", "The ground state's moments on protactinium are the spins alone, without the orbital moments that spin–orbit coupling brings. The real moments on protactinium, and their order, may be quite different, or they may vanish.", "The magnetic order is undecided, since the lowest states are too close to rank with confidence. The spins lie 9.0 Å or more apart and hardly couple, so they would be paramagnetic at all but the lowest temperatures."], "on_the_method": {"known_error": "We have no test on magnets or on bands as narrow as its electrons' and holes', whose masses depend strongly on the functional, and whose real carriers often hop as small polarons."}}, "run_times": {"this_property": ["r²SCAN+rVV10 single point with band energies, 5 runs (15 atoms, 4×4×4 k-mesh, spin-polarised): from 94 s (bands at 76 k-points) to 4.9 min (bands at 320 k-points) on 16 vCPUs, summing to 12 min.", "BoltzTraP2, band interpolation and Boltzmann transport (15 atoms, 10 bands, 170 irreducible k-points): 3 s on 4 vCPUs (Intel Xeon).", "Together these used 3.3 vCPU-hours."]}}